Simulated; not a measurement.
{"formula": "Ca4AgZn2", "space_group": "I4/mmm", "property": "magnetic ground state among collinear orders", "method": {"name": "r²SCAN", "program": "dft", "known_error": "On metals with no moment on V to Ni or in an f shell in our tests, it told rightly whether a magnet has a net moment or is an antiferromagnet in 4 of 7, gave moments to 7 of 18 that have no magnetic order, and made weak magnets' moments several times too large. Its competing phases and elements may have used any of our builds. Put on one zero, their energies agreed within 0.13 meV per atom in nine of ten, but about one magnetic run in fifty ended in another state."}, "notes": ["The moments are spins alone, and a site's is that within a sphere whose radius is about 0.4 of its atom's shortest bond."], "caution": "Some of these results are doubtful; see the notes after them.", "values": {"magnetic_order": "antiferromagnetic", "kind_of_order_is_decided_in_this_method": true, "net_moment_μB_per_formula_unit": 0.0, "site_moments_μB": {"Ag": [0.02, -0.02], "Zn": [0.13, -0.13]}, "list_of_orders": [{"order": "the ground state's order (spins opposed in all of the Zn–Zn pairs at 3.64 Å)", "energy_meV_per_magnetic_atom": -7.7}, {"order": "parallel spins", "energy_meV_per_magnetic_atom": 0}]}, "structure": {"cell": {"a": 7.379, "c": 7.274}, "sites": [["Ca", "8f", 0.25, 0.25, 0.25], ["Ag", "2a", 0, 0, 0], ["Zn", "4c", 0, 0.5, 0]], "relaxed_in": "r²SCAN", "starting_structure": "a calculated one from the Alexandria database"}, "ground_state": {"method": "r²SCAN", "program": "dft", "energy_above_hull_meV_per_atom": 84}, "notes_on_the_results": {"notes": ["By their coarse meshes of k-points, the list's energies can be several meV off.", "Spins are opposed in all of the Zn–Zn pairs at 3.64 Å and in none at 5.22 Å. Each spin is spread over several atoms or lies between them. The spin density's absolute value adds up to 1.36 μB per formula unit, and the moments within atomic spheres, without their signs, to 0.27. The state that counts as parallel spins has a net moment of 0.87 μB per formula unit, though part of that state's own spin density is opposed, so that its absolute value adds up to 1.51. DFT often gives a metal weak moments that the real one lacks, so this one's may not be real.", "This is the lowest state found from ten collinear starts. The list's distances and energies, per Zn, are from rougher runs with fewer k-points, on the structure relaxed from parallel spins. With the full k-points, and relaxed only where that promised a gain, this state lies 5.4 meV per Zn below parallel spins. Relaxing this order promised next to no gain, so its structure is the one to which the parallel start relaxed. Most of the moment lies outside the spheres of the atoms that count as magnetic, so these energies aren't couplings between those atoms' spins. The list leaves out the starts that lost their opposed spins, or that were compared only on other k-points. On the structure relaxed from parallel spins, this order lies 5.4 meV per Zn below them with the full k-points, and 6.1 below them with a finer mesh."]}}